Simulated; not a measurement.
{"formula": "Pd3RhO6", "space_group": "Cmmm", "property": "plasma frequency and Fermi velocity", "method": {"name": "r²SCAN", "program": "The DFT code and BoltzTraP2 26.3.1", "known_error": "In our tests on 28 metals, its plasma frequencies missed the measured ones by 13% in the median and were mostly too high, most of all in the magnets Fe and FeSn, at 1.7 and 2.6 times the measured."}, "notes": ["BoltzTraP2 interpolated the bands from 400 irreducible k-points. The sums over the Fermi surface are at 300 K, without spin–orbit coupling. The plasma frequency is Drude's, unscreened. All electrons are taken to have one mean free path λ, which isn't calculated. Correlations that make electrons heavier are left out.", "These are the figures of the magnetic order that is given, and can change much with that order.", "The remaining notes are on the crystal's structure and ground state.", "Without a U, r²SCAN can turn an insulating oxide or halide with moments into a metal.", "r²SCAN can give a metal moments that are too large, or that the real one lacks, and can choose the wrong order."], "caution": "The crystal's structure or ground state is in some doubt; see the notes after the results.", "values": {"plasma_frequency_eV": 1.73, "rms_fermi_velocity_1e5_m_per_s": 2.08, "resistivity_times_mean_free_path_1e-16_ohm_m2": 39.0, "lowest_plasma_frequency_eV": 1.22, "highest_plasma_frequency_eV": 2.21, "resistivity_times_mean_free_path_along_best_axis_1e-16_ohm_m2": 25.1, "resistivity_times_mean_free_path_along_worst_axis_1e-16_ohm_m2": 65.9}, "structure": {"cell": {"a": 7.316, "b": 10.004, "c": 3.08}, "sites": [["Pd", "2a", 0, 0, 0], ["Pd", "4f", 0.25, 0.25, 0.5], ["Rh", "2b", 0.5, 0, 0], ["O", "4j", 0, 0.3651, 0.5], ["O", "8p", 0.2046, 0.1261, 0]], "relaxed_in": "r²SCAN", "starting_structure": "a calculated one from the Alexandria database"}, "ground_state": {"method": "r²SCAN", "program": "dft", "energy_above_hull_meV_per_atom": 101, "magnetic_order": "antiferromagnetic"}, "notes_on_the_results": {"notes": ["The plasma frequency is 2.21 eV along a, 1.62 along b and 1.22 along c, with a root mean square of 1.73. On their own k-mesh, these sums have 0.30 states per eV and atom at the Fermi level.", "The resistivity times λ is 25.1 × 10⁻¹⁶ Ω m² along a, 45.5 along b and 65.9 along c, with a harmonic mean of 39.0.", "The remaining notes are on the crystal's structure and ground state.", "The ground state leaves out spin–orbit coupling, which is strong on Rh, and can change or remove the moments, and with them the order and any gap."]}, "run_times": {"this_property": ["r²SCAN single point with band energies, 5 runs (20 atoms, 392 k-points, spin-polarised): from 31 s (bands at 400 k-points) to 1.9 min (bands at 175 k-points) on 16 vCPUs, summing to 5.2 min.", "BoltzTraP2, band interpolation and Boltzmann transport, 3 runs (20 atoms, 12 bands): from 6 s (72 irreducible k-points) to 9 s (175 irreducible k-points) on 4 vCPUs (Intel Xeon), summing to 23 s.", "Together these used 86 vCPU-minutes."]}}